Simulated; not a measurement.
{"formula": "Sm3Ir2Si2", "space_group": "Cmcm", "property": "optical response and colour of a metal", "method": {"name": "r²SCAN", "program": "our DFT code", "known_error": "In our tests on 21 metals, its reflectance near 633 nm missed the measured one by 4 percentage points in the median, but by 19 to 28 in copper, TiN and AuAl₂, and in an earlier test by 38 in VN."}, "notes": ["The spectrum is that of independent particles, without local fields or spin–orbit coupling. The free electrons' damping isn't calculated, but taken as 0.1 eV. The transitions between bands are smeared by 0.1 eV, and their lifetimes, which would smooth peaks and dips, are left out.", "A reflectance is a flat surface's at normal incidence, and the colour is that of its mirror reflection in daylight. They and ε are means over polarisations. The film is free-standing and has that mean ε, and the sunlight is AM1.5G. The sphere is far smaller than the wavelength, and a value for a range is a mean over photon energy.", "The 4f electrons of Sm are held in the core, so every transition from or to them is missing.", "The lowest plasmon is taken as the first energy at which ε₁ rises through zero with an ε₂ under 2, or under 5 if that zero is sharp. The strongest peak of energy loss can lie far higher. Over 8 eV ε₁ often grazes zero, so the plasmon can be many eV wide, and another zero could have counted. Its energy hasn't been tested against measurement.", "The remaining notes are on the crystal's structure and ground state.", "Sm is calculated as trivalent, with its 4f electrons held in the core, so their moment and levels are left out. Its PAW file is pslibrary's, regenerated with an added f projector that was set by agreement with VASP.", "The ground state's values with spin–orbit coupling are our DFT code's without it, plus the changes that VASP finds in r²SCAN, since our DFT code can't add it with our PAW files that hold 4f electrons in the core."], "structure": {"cell": {"a": 4.12, "b": 10.602, "c": 13.329}, "sites": [["Sm", "4c", 0, 0.02, 0.25], ["Sm", "8f", 0, 0.271, 0.6044], ["Ir", "4a", 0, 0, 0], ["Ir", "4c", 0, 0.3187, 0.25], ["Si", "8f", 0, 0.4408, 0.0879]], "relaxed_in": "r²SCAN", "starting_structure": "a measured one from the Crystallography Open Database"}, "values": {"unscreened_plasma_energy_of_free_electrons_eV": 2.69, "least_unscreened_plasma_energy_over_polarisations_eV": 1.85, "polarisation_of_plasmon_and_onset": "along a", "lowest_plasmon_eV": 15.72, "interband_onset_eV": null, "reflectance_percent": {"450 nm": 45, "550 nm": 48, "633 nm": 48, "650 nm": 49}, "permittivity_at_633_nm": {"ε1": 3.6, "ε2": 17}, "interband_ε2": {"0.5 eV": 35, "0.75 eV": 39, "1 eV": 27, "1.25 eV": 26, "1.5 eV": 24, "2 eV": 17, "3 eV": 13, "5 eV": 8.5}, "colour_CIELAB": {"L*": 74, "a*": 0, "b*": 2, "C*": 3}, "sunlight_absorbed_by_an_opaque_piece_percent": 48, "daylight_through_a_10_nm_film_percent": 27, "width_of_hyperbolic_range_eV": 0.0, "absorption_of_a_small_sphere_in_water_um2_per_um3": {"400 to 700 nm": 15, "700 to 1350 nm": 5.6}, "mean_interband_ε2_from_800_to_2500_nm": 30}, "ground_state": {"method": "r²SCAN", "program": "our DFT code", "energy_above_hull_meV_per_atom": 0, "magnetic_order_without_4f_moments": "none"}, "notes_on_the_results": {"notes": ["The free electrons' plasma energy is 2.69 eV (3.4 along a, 1.8 along b and 2.6 along c). The plasmon is given for light polarised along a, where the crystal conducts best. That polarisation's ε₁ first rises through zero at 1.05 eV, but with an ε₂ of 18 that is too damped to count as a plasmon. The lowest zero that is sharp, or has little loss, is the plasmon at 15.72 eV.", "For light polarised along a, the ε₂ of the transitions between bands is already over 1 at 0.3 eV, the lowest energy that is looked at, so no onset is given. A clear window, in which it stays under 1 just above the plasmon, is looked for only where the plasmon lies under 5 eV.", "At 633 nm, depending on the polarisation, it reflects 46% along a, 51% along b and 48% along c, a contrast of 5 points.", "The absorption of a small sphere of it in water has no strong, clear peak between 0.5 and 5 eV, but rises to 50 μm² per μm³ by 5 eV. The sphere's plasmon needs ε₁ near −3.5 and a small ε₂.", "From 3.48 eV to 4.62 eV, ε₁ is negative for one polarisation and positive for another, and that is the widest of several such stretches. But to count as hyperbolic it has to be larger in size than ε₂ in both, and no such range is 0.05 eV wide. Within that stretch it comes nearest at 3.72 eV, where ε is 1.5 + 12i along a, −1.1 + 9.2i along b and −0.70 + 11i along c."]}, "run_times": {"this_property": ["Our DFT code, r²SCAN single point with independent-particle optics (14 atoms, 192 k-points, 133 empty bands): 47 min on 4 vCPUs (AMD EPYC)."]}}